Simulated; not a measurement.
{"formula": "MnO2", "space_group": "R-3m", "property": "electric field gradients and quadrupole couplings", "method": {"name": "r²SCAN+U+rVV10 (U = 1.7 eV on Mn)", "program": "dft", "known_error": "In our tests on 74 crystals, none a known magnet or with a U, 83 quadrupole couplings lay typically 10% from the measured ones, but small ones can be far off, and in four salts with nearly degenerate d orbitals Fe's Mössbauer splittings were mostly 1.6 to 3 times too large."}, "notes": ["The gradients are for atoms at rest. Vzz is the tensor's principal value of largest size. A coupling is the size of eQVzz/h, for the isotope's tabulated quadrupole moment Q (Stone, IAEA, INDC(NDS)-0833, 2021).", "The gradients are those of the magnetic state, whose order, uneven filling of the orbitals or slight distortion can give a site a gradient or an asymmetry that the structure's symmetry forbids. Where it makes a site's atoms differ, the largest is given. An NQR line leaves out the hyperfine field of that order, which would split it.", "The remaining notes are on the crystal's structure and ground state.", "In our tests on oxides, the gap in r²SCAN with a U missed measured ones by 0.5 eV on average, and was about as often too wide as too narrow.", "r²SCAN+U+rVV10 can choose the wrong magnetic order, or give one to a crystal that really has none."], "caution": "The crystal's structure or ground state is in some doubt; see the notes after the results.", "values": {"sites": {"Mn": {"Vzz_1e21_V_per_m2": 2.02, "asymmetry": 0.0, "Vzz_axis": "along c", "isotope": "55Mn", "quadrupole_coupling_size_MHz": 16.1, "highest_NQR_line_MHz": 4.84}, "O": {"Vzz_1e21_V_per_m2": -3.5, "asymmetry": 0.0, "isotope": "17O", "quadrupole_coupling_size_MHz": 2.17, "highest_NQR_line_MHz": 0.65}}}, "structure": {"cell": {"a": 2.865, "c": 13.233}, "sites": [["Mn", "3a", 0, 0, 0], ["O", "6c", 0, 0, 0.2619]], "relaxed_in": "r²SCAN+U+rVV10 (U = 1.7 eV on Mn)", "starting_structure": "a calculated one from the Open Quantum Materials Database"}, "ground_state": {"method": "r²SCAN+U+rVV10", "program": "dft", "energy_above_hull_meV_per_atom": 71, "magnetic_order": "ferromagnetic", "kind_of_order_is_decided_in_this_method": false}, "notes_on_the_results": {"notes": ["By Löwdin's projections, Mn's d orbitals hold 4.97 electrons, and dxy + dx²−y² − (dxz + dyz)/2 − dz² is −0.02, with z along the axis of Vzz. These counts move charge from anions to cations, so they compare only between sites with like neighbours, and to about 0.03 electron. A positive imbalance makes Vzz more positive, but uneven p orbitals, which aren't counted, often outweigh it.", "The remaining notes are on the crystal's structure and ground state.", "The crystal's relaxation began in space group C2/m with 3 atoms in the primitive cell, and ended within 0.03 Å of the higher symmetry of space group R-3m.", "The crystal lies 71 meV per atom above another structure of this formula, a measured one (COD 1514234) in space group P4_2/mnm.", "The magnetic order is undecided, since the lowest states are too close to rank with confidence.", "The gap depends on the order: in r²SCAN+U+rVV10 and on the same k-points, another state, with opposed spins and no net moment, has a gap that is 0.24 eV wider."]}, "run_times": {"this_property": ["r²SCAN+U+rVV10 single point with electric field gradients (3 atoms, 1,350 k-points, spin-polarised): 12 s on 4 vCPUs (Intel Xeon).", "r²SCAN+U+rVV10 single point (3 atoms, 1,350 k-points, spin-polarised): 13 s on 4 vCPUs (Intel Xeon).", "Together these used 1.7 vCPU-minutes."]}}